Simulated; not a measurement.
{"formula": "Cu2ZnSnS4", "space_group": "Pmn2_1", "property": "point defect", "of": {"defect": "interstitial H"}, "method": {"name": "r²SCAN supercell at one k-point, searched from several starting structures in PBEsol, corrected for its size, and set against HSE06's band edges", "program": "VASP 6.6.1, with our DFT code for the band edges and the permittivity, and pydefect 0.10.1 for the correction", "known_error": "Hydrogen's levels were 0.07 eV from measured ones on average in eight semiconductors; formation energies were 0.5 eV off for Schottky and Frenkel pairs, nearly all in halides, and a like calculation of neutral oxygen vacancies was 0.8 eV off."}, "notes": ["H₂ is taken as no richer than at 1000 K and 1 bar, and all else is at 0 K. Steam and hydrogen's other gaseous compounds are counted only as solids at 0 K, so in a crystal that hydrogen reduces easily the true formation energy is higher.", "Only its likeliest places were calculated, so a lower one may have been missed. Only the nearest neighbours are listed, so longer bonds may be left out.", "The remaining notes are on the crystal's structure and ground state.", "A real form can lie above another if it is made at high pressure or temperature. DFT can also misrank two forms, as r²SCAN puts rutile above anatase, and hcp Co above bcc.", "r²SCAN puts Cu's and Ag's filled d levels too high, so such a compound's gap is typically 0.6 to 1.1 eV too narrow, and can close."], "caution": "Some of these results are doubtful; see the notes after them.", "values": {"host_band_gap_eV": 1.22, "stable_charges": [1, -1], "transition_levels": [{"charges": "+1/-1", "above_valence_band_eV": 0.99, "below_conduction_band_eV": 0.24}], "formation_energy_with_fermi_level_at_valence_band_top_eV": {"+1": 0.96, "0": 2.13, "-1": 2.93}, "formation_energy_with_fermi_level_in_mid_gap_eV": 1.57, "growth_for_these_energies": {"favours_the_defect": "most", "chemical_potentials_from_elements_at_0_K_eV": {"H": -0.71}, "in_equilibrium_with": ["H₂ gas at 1000 K and 1 bar"]}}, "structure": {"cell": {"a": 7.607, "b": 6.615, "c": 6.304}, "sites": [["Cu", "4b", 0.2508, 0.1683, 0], ["Zn", "2a", 0, 0.3341, 0.4953], ["Sn", "2a", 0, 0.664, 0.9957], ["S", "2a", 0, 0.3177, 0.867], ["S", "2a", 0, 0.671, 0.383], ["S", "4b", 0.2432, 0.1554, 0.3628]], "relaxed_in": "r²SCAN", "starting_structure": "a calculated one from the Materials Project"}, "ground_state": {"method": "r²SCAN", "program": "our DFT code", "energy_above_hull_meV_per_atom": 10, "magnetic_order": "none"}, "notes_on_the_results": {"notes": ["Charges from +1 to −1 were calculated, in a supercell of 64 atoms whose images lie 11.9 Å apart. There, at one mean-value k-point, away from Γ, VASP relaxed twelve defect structures with PBEsol, and then, with r²SCAN, the best at each charge that the defect held. A relaxation stops, often at its first step in the second functional, once it is predicted to gain under 4 meV more in the first or 8 meV in the second, and that gain is counted. One that runs out of steps may have up to 50 meV left. The size correction (after Kumagai and Oba) uses a static permittivity of 9.9 to 11.2 by axis, from our DFT code's perturbation theory with r²SCAN. That functional gives this crystal a direct gap of only 0.39 eV, so the permittivity is a rough one, from a coarse k-mesh that avoids the points of high symmetry.", "Aligned by the mean electrostatic potential, HSE06's valence-band top lies 0.68 eV below r²SCAN's, and its conduction-band bottom 0.13 eV above r²SCAN's, whose gap is 0.41 eV with the supercell's settings. These values leave out spin–orbit coupling, which hardly changes the ground state's gap. Unless it is said below, a deep level stays put while those edges move, so its depth changes by that edge's shift.", "The level (+1/−1) takes more than one electron at once (negative U), and there the charge 0 lies 0.19 eV higher.", "At a charge of +1, it has 1 S at 1.39 Å. At a charge of −1, it has 1 Sn at 1.78 Å.", "The following capture's numbers are only for information, and aren't settled, since its level may in truth be shallow. At a charge of −1 the defect can capture a hole from the valence-band top, which frees 0.80 eV. Its luminescence isn't settled, since with the atoms held the charge of 0 didn't stay on the defect, so these numbers are only for information. The atoms then rearrange, by 11.8 amu^½ Å in mass-weighted distance, and give 0.11 eV to phonons, so the emission peaks at 0.69 eV. Of that relaxation, 0.03 eV is the correction for the cell's size, mostly for the ions' polarisation beyond it. The motion and its forces are only those within the cell. An atom moves by 1.5 Å or more, so that distance is too long if a like site lies nearer. By the forces that set off that motion, the phonons' mean energy is 23 meV, and so the Huang–Rhys factor is 4.9. That makes the band 0.12 eV wide at half its height in the cold, and 0.18 eV at 300 K. The two states' parabolas cross 1.1 eV up, which is the classical barrier to capture without light. Any error in HSE06's gap passes into these energies. This capture is at the level (0/−1), 0.80 eV above the valence-band top and 0.42 eV below the conduction-band bottom. That isn't among the levels above, since the state at a charge of 0 misses being stable by 0.19 eV where it comes nearest. In that state, with one unpaired electron and 76% of the atoms' spin on one Sn and four S, it has 1 S at 1.38 Å.", "These further numbers aren't settled. At a charge of 0 the search for a trapped electron found one that is bound by 0.19 eV, but only 22% of it lies on its leading atom. The distortion that traps the electron costs 0.33 eV, so that its light would peak at 0.70 eV.", "The remaining notes are on the crystal's structure and ground state.", "Another structure of this formula, a measured one (COD 4328658) in space group I-4, lies 8 meV per atom below the crystal."]}, "run_times": {"this_property": ["Our DFT code, r²SCAN single point (16 atoms, 36 k-points): 27 s on 4 vCPUs (Intel Xeon).", "Our DFT code, HSE06 single point (16 atoms, 54 k-points): 2.9 min on 16 vCPUs (AMD EPYC).", "Our DFT code, r²SCAN single point with band energies (16 atoms, 64 k-points, bands at 4 k-points): 48 s on 4 vCPUs (Intel Xeon).", "Our DFT code, r²SCAN DFPT permittivity and Born charges with their ground state (16 atoms, 36 k-points): 5.3 min on 16 vCPUs (AMD EPYC).", "Our DFT code, r²SCAN DFPT Γ-point phonons with their ground state (16 atoms, 36 k-points): 75 min on 16 vCPUs (AMD EPYC).", "pydefect, finite-size charge corrections, 18 runs: 2 to 3 s each on 4 vCPUs, summing to 45 s.", "Its runs, timed or not, include those on the perfect crystal, and any on an element, but not those behind its hull of competing phases."]}}